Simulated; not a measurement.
{"series": "A free film of a compound in the phase polar orthorhombic (Pca2₁) with (010) faces, 6 layers of cations thick, at its crystal's own lattice, with 1 × (NH3 taken up) on each face of the cell", "what_changes": "the compound", "about": "These values are gathered from the members' own records, and the series may have further members that aren't given here. A pair of members is compared in the methods that have both. The methods disagree on it if two put it in opposite orders, each by more than any stated margin, and it's otherwise too close to tell if one is within that margin. Signs are counted likewise. A percentage is null where the mean size is within the margin. Agreement between methods doesn't show that they're right.", "quantities": [{"quantity": "the mean surface energy of its two faces, against free NH3 at 0 K, in J/m²", "methods_and_checks": ["Single points, in VASP unless another code is named, on r²SCAN+rVV10 structures that the learned potential PET-MAD searched, at 0 K with static nuclei. One-shot HSE06 is HSE06's energy and levels on r²SCAN+rVV10's orbitals, without self-consistency. r²SCAN+rVV10's adsorption energies of water, with no vibrations, against 10 heats measured on oxides' powders: 39% off on average (our mark is 25%), and 10 are too large in size; the changes between them are 59% off (mark 50%), and 26 of 33 go the right way. This missed our marks. r²SCAN+rVV10's adsorption energies of water and ammonia, with no vibrations, against 6 from thermal desorption off single faces of TiO2 and MgO: 24% off on average (our mark is 25%), and 5 are too large in size; the changes between them are 40% off (mark 50%), and 6 of 6 go the right way. This met our marks. r²SCAN+rVV10's surface energies with water, against 7 measured on powders: 62% off on average (our mark is 25%), and 0 are too large in size; the changes between them are 92% off (mark 50%), and 13 of 17 go the right way. This missed our marks. A search with twice the effort, from another seed, found a lower form, by over 0.02 J/m², in 3 of 34 films with an ending or moved ions that keep their phase. The largest gain was 0.09 J/m², or 8% of their mean surface energy. The records give the forms so found, but a film with no such start may have missed as much."], "members": [{"member": "HfO2", "note": "The bare film that its change counts from is only metastable, 0.44 J/m² over one that has left the phase, in r²SCAN+rVV10.", "r²SCAN+rVV10": 1.252, "r²SCAN": 1.109, "PBEsol": 0.947, "LDA": 0.935, "one-shot HSE06": 1.062, "HSE06": 1.054}, {"member": "ZrO2", "note": "The bare film that its change counts from is only metastable, 0.37 J/m² over one that has left the phase, in r²SCAN+rVV10.", "r²SCAN+rVV10": 1.143, "r²SCAN": 1.013, "PBEsol": 0.859, "LDA": 0.862, "one-shot HSE06": 0.981, "HSE06": 0.977}, {"member": "Hf0.5Zr0.5O2", "note": "The bare film that its change counts from is only metastable, 0.40 J/m² over one that has left the phase, in r²SCAN+rVV10.", "r²SCAN+rVV10": 1.177, "r²SCAN": 1.042, "PBEsol": 0.884, "LDA": 0.88, "one-shot HSE06": 1.008, "HSE06": 1.003}], "agreement": {"margin": 0.02, "all methods": {"on_each_member's_sign": {"agree": 3, "disagree": 0}, "on_each_pair's_order": {"agree": 2, "disagree": 0, "too_close_to_tell": 1}}, "r²SCAN against r²SCAN+rVV10": {"on_each_member's_sign": {"agree": 3, "disagree": 0}, "on_each_pair's_order": {"agree": 3, "disagree": 0}, "mean_difference": -0.136, "mean_absolute_difference_as_percent_of_the_mean_size": 11.4, "mean_absolute_difference_in_changes_between_members_as_percent_of_their_mean_size": 11.9}, "PBEsol against r²SCAN+rVV10": {"on_each_member's_sign": {"agree": 3, "disagree": 0}, "on_each_pair's_order": {"agree": 3, "disagree": 0}, "mean_difference": -0.294, "mean_absolute_difference_as_percent_of_the_mean_size": 24.7, "mean_absolute_difference_in_changes_between_members_as_percent_of_their_mean_size": 19.3}, "LDA against r²SCAN+rVV10": {"on_each_member's_sign": {"agree": 3, "disagree": 0}, "on_each_pair's_order": {"agree": 2, "disagree": 0, "too_close_to_tell": 1}, "mean_difference": -0.298, "mean_absolute_difference_as_percent_of_the_mean_size": 25.1, "mean_absolute_difference_in_changes_between_members_as_percent_of_their_mean_size": 33.0}, "one-shot HSE06 against r²SCAN+rVV10": {"on_each_member's_sign": {"agree": 3, "disagree": 0}, "on_each_pair's_order": {"agree": 3, "disagree": 0}, "mean_difference": -0.174, "mean_absolute_difference_as_percent_of_the_mean_size": 14.6, "mean_absolute_difference_in_changes_between_members_as_percent_of_their_mean_size": 25.7}, "HSE06 against r²SCAN+rVV10": {"on_each_member's_sign": {"agree": 3, "disagree": 0}, "on_each_pair's_order": {"agree": 3, "disagree": 0}, "mean_difference": -0.179, "mean_absolute_difference_as_percent_of_the_mean_size": 15.1, "mean_absolute_difference_in_changes_between_members_as_percent_of_their_mean_size": 29.4}}}, {"quantity": "the film's energy over the compound's usual crystal, against free NH3 at 0 K, in meV per cation", "methods_and_checks": ["Single points, in VASP unless another code is named, on r²SCAN+rVV10 structures that the learned potential PET-MAD searched, at 0 K with static nuclei. One-shot HSE06 is HSE06's energy and levels on r²SCAN+rVV10's orbitals, without self-consistency. r²SCAN+rVV10's adsorption energies of water, with no vibrations, against 10 heats measured on oxides' powders: 39% off on average (our mark is 25%), and 10 are too large in size; the changes between them are 59% off (mark 50%), and 26 of 33 go the right way. This missed our marks. r²SCAN+rVV10's adsorption energies of water and ammonia, with no vibrations, against 6 from thermal desorption off single faces of TiO2 and MgO: 24% off on average (our mark is 25%), and 5 are too large in size; the changes between them are 40% off (mark 50%), and 6 of 6 go the right way. This met our marks. r²SCAN+rVV10's surface energies with water, against 7 measured on powders: 62% off on average (our mark is 25%), and 0 are too large in size; the changes between them are 92% off (mark 50%), and 13 of 17 go the right way. This missed our marks. A search with twice the effort, from another seed, found a lower form, by over 0.02 J/m², in 3 of 34 films with an ending or moved ions that keep their phase. The largest gain was 0.09 J/m², or 8% of their mean surface energy. The records give the forms so found, but a film with no such start may have missed as much."], "members": [{"member": "HfO2", "note": "The bare film that its change counts from is only metastable, 0.44 J/m² over one that has left the phase, in r²SCAN+rVV10.", "r²SCAN+rVV10": 387.5, "r²SCAN": 365.5, "PBEsol": 319.2, "LDA": 304.6, "one-shot HSE06": 362.6, "HSE06": 361.0}, {"member": "ZrO2", "note": "The bare film that its change counts from is only metastable, 0.37 J/m² over one that has left the phase, in r²SCAN+rVV10.", "r²SCAN+rVV10": 353.6, "r²SCAN": 332.5, "PBEsol": 292.0, "LDA": 280.6, "one-shot HSE06": 336.1, "HSE06": 335.0}, {"member": "Hf0.5Zr0.5O2", "note": "The bare film that its change counts from is only metastable, 0.40 J/m² over one that has left the phase, in r²SCAN+rVV10.", "r²SCAN+rVV10": 363.8, "r²SCAN": 342.7, "PBEsol": 299.6, "LDA": 286.4, "one-shot HSE06": 344.7, "HSE06": 343.6}], "agreement": {"margin": 3.0, "all methods": {"on_each_member's_sign": {"agree": 3, "disagree": 0}, "on_each_pair's_order": {"agree": 3, "disagree": 0}}, "r²SCAN against r²SCAN+rVV10": {"on_each_member's_sign": {"agree": 3, "disagree": 0}, "on_each_pair's_order": {"agree": 3, "disagree": 0}, "mean_difference": -21.4, "mean_absolute_difference_as_percent_of_the_mean_size": 5.8, "mean_absolute_difference_in_changes_between_members_as_percent_of_their_mean_size": 2.7}, "PBEsol against r²SCAN+rVV10": {"on_each_member's_sign": {"agree": 3, "disagree": 0}, "on_each_pair's_order": {"agree": 3, "disagree": 0}, "mean_difference": -64.7, "mean_absolute_difference_as_percent_of_the_mean_size": 17.6, "mean_absolute_difference_in_changes_between_members_as_percent_of_their_mean_size": 19.8}, "LDA against r²SCAN+rVV10": {"on_each_member's_sign": {"agree": 3, "disagree": 0}, "on_each_pair's_order": {"agree": 3, "disagree": 0}, "mean_difference": -77.8, "mean_absolute_difference_as_percent_of_the_mean_size": 21.1, "mean_absolute_difference_in_changes_between_members_as_percent_of_their_mean_size": 29.2}, "one-shot HSE06 against r²SCAN+rVV10": {"on_each_member's_sign": {"agree": 3, "disagree": 0}, "on_each_pair's_order": {"agree": 3, "disagree": 0}, "mean_difference": -20.5, "mean_absolute_difference_as_percent_of_the_mean_size": 5.6, "mean_absolute_difference_in_changes_between_members_as_percent_of_their_mean_size": 21.8}, "HSE06 against r²SCAN+rVV10": {"on_each_member's_sign": {"agree": 3, "disagree": 0}, "on_each_pair's_order": {"agree": 3, "disagree": 0}, "mean_difference": -21.8, "mean_absolute_difference_as_percent_of_the_mean_size": 5.9, "mean_absolute_difference_in_changes_between_members_as_percent_of_their_mean_size": 23.3}}}, {"quantity": "the film's gap, in eV", "methods_and_checks": ["Single points, in VASP unless another code is named, on r²SCAN+rVV10 structures that the learned potential PET-MAD searched, at 0 K with static nuclei. One-shot HSE06 is HSE06's energy and levels on r²SCAN+rVV10's orbitals, without self-consistency. The crystals' ionisation energies in HSE06, one-shot or self-consistent, against 9 from photoemission on oxides and GaN: 7% off on average (our mark is 10%), and 3 are too large in size; the changes between them are 71% off (mark 50%), and 24 of 27 go the right way. This missed our marks. A search with twice the effort, from another seed, found a lower form, by over 0.02 J/m², in 3 of 34 films with an ending or moved ions that keep their phase. The largest gain was 0.09 J/m², or 8% of their mean surface energy. The records give the forms so found, but a film with no such start may have missed as much. With hydrogen on the faces, the levels depend on which of several nearly tied arrangements is lowest. In 33 of our first 94 watered films with several forms, those within 0.1 eV of each other differed by over 0.5 eV in the vacuum's step, and by up to 1.9 eV, or 30% of an ionisation energy. One-shot gaps are wider than self-consistent ones by 10% in TiO2, 32% in CeO2, and within 5% of them in our other compounds that had both."], "members": [{"member": "HfO2", "note": "The bare film that its change counts from is only metastable, 0.44 J/m² over one that has left the phase, in r²SCAN+rVV10.", "r²SCAN+rVV10": 4.53, "one-shot HSE06": 5.52, "HSE06": 5.35}, {"member": "ZrO2", "note": "The bare film that its change counts from is only metastable, 0.37 J/m² over one that has left the phase, in r²SCAN+rVV10.", "r²SCAN+rVV10": 4.24, "one-shot HSE06": 5.44, "HSE06": 5.34}, {"member": "Hf0.5Zr0.5O2", "note": "The bare film that its change counts from is only metastable, 0.40 J/m² over one that has left the phase, in r²SCAN+rVV10.", "r²SCAN+rVV10": 4.36, "one-shot HSE06": 5.56, "HSE06": 5.38}], "agreement": {"margin": 0.05, "all methods": {"on_each_member's_sign": {"agree": 3, "disagree": 0}, "on_each_pair's_order": {"agree": 0, "disagree": 0, "too_close_to_tell": 3}}, "one-shot HSE06 against r²SCAN+rVV10": {"on_each_member's_sign": {"agree": 3, "disagree": 0}, "on_each_pair's_order": {"agree": 2, "disagree": 0, "too_close_to_tell": 1}, "mean_difference": 1.13, "mean_absolute_difference_as_percent_of_the_mean_size": 25.8, "mean_absolute_difference_in_changes_between_members_as_percent_of_their_mean_size": 72.4}, "HSE06 against r²SCAN+rVV10": {"on_each_member's_sign": {"agree": 3, "disagree": 0}, "on_each_pair's_order": {"agree": 0, "disagree": 0, "too_close_to_tell": 3}, "mean_difference": 0.98, "mean_absolute_difference_as_percent_of_the_mean_size": 22.4, "mean_absolute_difference_in_changes_between_members_as_percent_of_their_mean_size": 96.6}}}, {"quantity": "the crystal's ionisation energy through the film's faces, as their mean, in eV", "methods_and_checks": ["Single points, in VASP unless another code is named, on r²SCAN+rVV10 structures that the learned potential PET-MAD searched, at 0 K with static nuclei. One-shot HSE06 is HSE06's energy and levels on r²SCAN+rVV10's orbitals, without self-consistency. The crystals' ionisation energies in HSE06, one-shot or self-consistent, against 9 from photoemission on oxides and GaN: 7% off on average (our mark is 10%), and 3 are too large in size; the changes between them are 71% off (mark 50%), and 24 of 27 go the right way. This missed our marks. A search with twice the effort, from another seed, found a lower form, by over 0.02 J/m², in 3 of 34 films with an ending or moved ions that keep their phase. The largest gain was 0.09 J/m², or 8% of their mean surface energy. The records give the forms so found, but a film with no such start may have missed as much. With hydrogen on the faces, the levels depend on which of several nearly tied arrangements is lowest. In 33 of our first 94 watered films with several forms, those within 0.1 eV of each other differed by over 0.5 eV in the vacuum's step, and by up to 1.9 eV, or 30% of an ionisation energy. One-shot gaps are wider than self-consistent ones by 10% in TiO2, 32% in CeO2, and within 5% of them in our other compounds that had both."], "members": [{"member": "HfO2", "note": "The bare film that its change counts from is only metastable, 0.44 J/m² over one that has left the phase, in r²SCAN+rVV10.", "r²SCAN+rVV10": 5.72, "one-shot HSE06": 6.47, "HSE06": 6.44}, {"member": "ZrO2", "note": "The bare film that its change counts from is only metastable, 0.37 J/m² over one that has left the phase, in r²SCAN+rVV10.", "r²SCAN+rVV10": 5.67, "one-shot HSE06": 6.41, "HSE06": 6.38}, {"member": "Hf0.5Zr0.5O2", "note": "The bare film that its change counts from is only metastable, 0.40 J/m² over one that has left the phase, in r²SCAN+rVV10.", "r²SCAN+rVV10": 5.66, "one-shot HSE06": 6.41, "HSE06": 6.38}], "agreement": {"margin": 0.05, "all methods": {"on_each_member's_sign": {"agree": 3, "disagree": 0}, "on_each_pair's_order": {"agree": 1, "disagree": 0, "too_close_to_tell": 2}}, "one-shot HSE06 against r²SCAN+rVV10": {"on_each_member's_sign": {"agree": 3, "disagree": 0}, "on_each_pair's_order": {"agree": 1, "disagree": 0, "too_close_to_tell": 2}, "mean_difference": 0.747, "mean_absolute_difference_as_percent_of_the_mean_size": 13.1, "mean_absolute_difference_in_changes_between_members_as_percent_of_their_mean_size": null}, "HSE06 against r²SCAN+rVV10": {"on_each_member's_sign": {"agree": 3, "disagree": 0}, "on_each_pair's_order": {"agree": 1, "disagree": 0, "too_close_to_tell": 2}, "mean_difference": 0.717, "mean_absolute_difference_as_percent_of_the_mean_size": 12.6, "mean_absolute_difference_in_changes_between_members_as_percent_of_their_mean_size": null}}}, {"quantity": "the energy of the change from the bare film, against free NH3 at 0 K, in eV for each (NH3 taken up)", "methods_and_checks": ["Single points, in VASP unless another code is named, on r²SCAN+rVV10 structures that the learned potential PET-MAD searched, at 0 K with static nuclei. One-shot HSE06 is HSE06's energy and levels on r²SCAN+rVV10's orbitals, without self-consistency. r²SCAN+rVV10's adsorption energies of water, with no vibrations, against 10 heats measured on oxides' powders: 39% off on average (our mark is 25%), and 10 are too large in size; the changes between them are 59% off (mark 50%), and 26 of 33 go the right way. This missed our marks. r²SCAN+rVV10's adsorption energies of water and ammonia, with no vibrations, against 6 from thermal desorption off single faces of TiO2 and MgO: 24% off on average (our mark is 25%), and 5 are too large in size; the changes between them are 40% off (mark 50%), and 6 of 6 go the right way. This met our marks. r²SCAN+rVV10's surface energies with water, against 7 measured on powders: 62% off on average (our mark is 25%), and 0 are too large in size; the changes between them are 92% off (mark 50%), and 13 of 17 go the right way. This missed our marks. A search with twice the effort, from another seed, found a lower form, by over 0.02 J/m², in 3 of 34 films with an ending or moved ions that keep their phase. The largest gain was 0.09 J/m², or 8% of their mean surface energy. The records give the forms so found, but a film with no such start may have missed as much."], "members": [{"member": "HfO2", "note": "The bare film that its change counts from is only metastable, 0.44 J/m² over one that has left the phase, in r²SCAN+rVV10.", "r²SCAN+rVV10": -1.772, "r²SCAN": -1.595, "PBEsol": -1.591, "LDA": -1.965, "one-shot HSE06": -1.433, "HSE06": -1.436}, {"member": "ZrO2", "note": "The bare film that its change counts from is only metastable, 0.37 J/m² over one that has left the phase, in r²SCAN+rVV10.", "r²SCAN+rVV10": -1.59, "r²SCAN": -1.421, "PBEsol": -1.422, "LDA": -1.786, "one-shot HSE06": -1.283, "HSE06": -1.287}, {"member": "Hf0.5Zr0.5O2", "note": "The bare film that its change counts from is only metastable, 0.40 J/m² over one that has left the phase, in r²SCAN+rVV10.", "r²SCAN+rVV10": -1.699, "r²SCAN": -1.523, "PBEsol": -1.526, "LDA": -1.898, "one-shot HSE06": -1.367, "HSE06": -1.369}], "agreement": {"margin": 0.03, "all methods": {"on_each_member's_sign": {"agree": 3, "disagree": 0}, "on_each_pair's_order": {"agree": 3, "disagree": 0}}, "r²SCAN against r²SCAN+rVV10": {"on_each_member's_sign": {"agree": 3, "disagree": 0}, "on_each_pair's_order": {"agree": 3, "disagree": 0}, "mean_difference": 0.174, "mean_absolute_difference_as_percent_of_the_mean_size": 10.3, "mean_absolute_difference_in_changes_between_members_as_percent_of_their_mean_size": 4.4}, "PBEsol against r²SCAN+rVV10": {"on_each_member's_sign": {"agree": 3, "disagree": 0}, "on_each_pair's_order": {"agree": 3, "disagree": 0}, "mean_difference": 0.174, "mean_absolute_difference_as_percent_of_the_mean_size": 10.3, "mean_absolute_difference_in_changes_between_members_as_percent_of_their_mean_size": 7.1}, "LDA against r²SCAN+rVV10": {"on_each_member's_sign": {"agree": 3, "disagree": 0}, "on_each_pair's_order": {"agree": 3, "disagree": 0}, "mean_difference": -0.196, "mean_absolute_difference_as_percent_of_the_mean_size": 11.6, "mean_absolute_difference_in_changes_between_members_as_percent_of_their_mean_size": 3.3}, "one-shot HSE06 against r²SCAN+rVV10": {"on_each_member's_sign": {"agree": 3, "disagree": 0}, "on_each_pair's_order": {"agree": 3, "disagree": 0}, "mean_difference": 0.326, "mean_absolute_difference_as_percent_of_the_mean_size": 19.3, "mean_absolute_difference_in_changes_between_members_as_percent_of_their_mean_size": 17.6}, "HSE06 against r²SCAN+rVV10": {"on_each_member's_sign": {"agree": 3, "disagree": 0}, "on_each_pair's_order": {"agree": 3, "disagree": 0}, "mean_difference": 0.323, "mean_absolute_difference_as_percent_of_the_mean_size": 19.1, "mean_absolute_difference_in_changes_between_members_as_percent_of_their_mean_size": 18.1}}}, {"quantity": "the mean surface stress, in N/m", "methods_and_checks": ["Single points, in VASP unless another code is named, on r²SCAN+rVV10 structures that the learned potential PET-MAD searched, at 0 K with static nuclei. One-shot HSE06 is HSE06's energy and levels on r²SCAN+rVV10's orbitals, without self-consistency. It hasn't been checked against measurements. A search with twice the effort, from another seed, found a lower form, by over 0.02 J/m², in 3 of 34 films with an ending or moved ions that keep their phase. The largest gain was 0.09 J/m², or 8% of their mean surface energy. The records give the forms so found, but a film with no such start may have missed as much."], "members": [{"member": "HfO2", "note": "The bare film that its change counts from is only metastable, 0.44 J/m² over one that has left the phase, in r²SCAN+rVV10.", "r²SCAN+rVV10": -0.69}, {"member": "ZrO2", "note": "The bare film that its change counts from is only metastable, 0.37 J/m² over one that has left the phase, in r²SCAN+rVV10.", "r²SCAN+rVV10": -0.61}, {"member": "Hf0.5Zr0.5O2", "note": "The bare film that its change counts from is only metastable, 0.40 J/m² over one that has left the phase, in r²SCAN+rVV10.", "r²SCAN+rVV10": -0.59}]}, {"quantity": "the polar shift in the film's middle, as a percentage of the crystal's", "methods_and_checks": ["Single points, in VASP unless another code is named, on r²SCAN+rVV10 structures that the learned potential PET-MAD searched, at 0 K with static nuclei. One-shot HSE06 is HSE06's energy and levels on r²SCAN+rVV10's orbitals, without self-consistency. It hasn't been checked against measurements. A search with twice the effort, from another seed, found a lower form, by over 0.02 J/m², in 3 of 34 films with an ending or moved ions that keep their phase. The largest gain was 0.09 J/m², or 8% of their mean surface energy. The records give the forms so found, but a film with no such start may have missed as much. With hydrogen on the faces, the levels depend on which of several nearly tied arrangements is lowest. In 33 of our first 94 watered films with several forms, those within 0.1 eV of each other differed by over 0.5 eV in the vacuum's step, and by up to 1.9 eV, or 30% of an ionisation energy."], "members": [{"member": "HfO2", "note": "The bare film that its change counts from is only metastable, 0.44 J/m² over one that has left the phase, in r²SCAN+rVV10.", "r²SCAN+rVV10": 103.0}, {"member": "ZrO2", "note": "The bare film that its change counts from is only metastable, 0.37 J/m² over one that has left the phase, in r²SCAN+rVV10.", "r²SCAN+rVV10": 105.0}, {"member": "Hf0.5Zr0.5O2", "note": "The bare film that its change counts from is only metastable, 0.40 J/m² over one that has left the phase, in r²SCAN+rVV10.", "r²SCAN+rVV10": 104.0}]}]}